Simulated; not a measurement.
{"material": "amorphous SiO₂/largely crystalline HfO₂ with an oxide layer of 75% Th and 25% Mo", "family": "dipole layers between amorphous silica and largely crystalline hafnia", "design": {"dopant": "Mo", "codopant": "Th", "share": 75}, "added_cations_1e14_per_cm2": {"Mo": 1.81, "Th": 5.44}, "method": "Learned potentials made this structure. NEP89 quenched the two films, and PET-MAD relaxed them, and then, with every mass set to 25 u, melted the middle of the stack at 5000 K, held it at 3200 K for 4.5 ps, cooled it to 1400 K in 9 ps and then to 100 K, and relaxed it. r²SCAN at 500 eV (PAW, Γ point, dipole correction) then relaxed it for up to 12 steps, towards 0.12 eV/Å. Atoms tagged 0 stayed where the potentials put them, and those tagged 2 moved as one body. The undoped stacks' and crystalline oxides' values were calculated beforehand in the DFT code, with the same PAW files. A threshold shift is the vacuum step of a blank, which is the same stack with a layer of HfO₂, less this stack's.", "check_against_measurements": "This method missed its check: for six elements, differences between mean shifts were 0.32 V off, where 0.25 was allowed and predicting no change gives 0.44. That supports a large change's direction, and not its size. The other quantities are unchecked. No measured shift was compared for Mo. No measured shift was compared for Th.", "limits": "There is no silicon channel, gate metal or fixed charge, and the layer was put at the interface by hand. The potentials have no explicit long-range electrostatics. PET-MAD's energies favour large dipoles more than r²SCAN's do, so it probably exaggerates differences between layers. The slab's free faces can set its gap. The melt's height is fixed by an assumed volume for each oxide, which the added thickness mostly repeats.", "note": "This is one small glass. Its step scatters from glass to glass by 0.6 to 1.2 V, depending on the layer, so only the mean of many is a prediction. A state's shares are as the DFT code divides it among the atoms, and another division would give other shares.", "zero_of_the_shifts": "The blank only adds HfO₂ to HfO₂, which should shift nothing, yet its vacuum step lies 0.26 ± 0.05 V from that of the stack with no layer, for an unknown cause. So the zero of these shifts is unsure by about that much, and those from the blank were mostly more negative than the measured ones.", "threshold_shift_of_all_cells_V": {"mean": -0.302, "standard_error": 0.068, "cells": 125, "mean_from_the_stack_with_no_layer": -0.033}, "r2SCAN": {"vacuum_step_hafnia_less_silica_eV": -0.64, "slab_gap_eV": 3.288, "highest_filled_state_shares": {"O": 0.95, "Si": 0.0, "Hf": 0.05, "Th": 0.0, "Mo": 0.0}, "lowest_empty_state_shares": {"O": 0.4, "Si": 0.0, "Hf": 0.0, "Th": 0.05, "Mo": 0.55}, "threshold_shift_V": -1.283, "largest_force_left_eV_per_angstrom": 0.114, "dopants": {"Mo": {"effective_coordination_number": 4.0, "oxygen_bond_angstrom": 1.787, "share_of_its_oxygens_on_Si": 0.11, "share_of_its_oxygens_on_Hf": 0.22}, "Th": {"effective_coordination_number": 5.23, "oxygen_bond_angstrom": 2.32, "share_of_its_oxygens_on_Si": 0.38, "share_of_its_oxygens_on_Hf": 0.41}}, "Si_O_Si_bridges": 42, "oxygens_on_one_Si": 11, "O_O_bonds": 0}, "structure_from_the_learned_potentials": {"cell_angstrom": [10.5, 10.5, 30.0], "elements": "O O O O O Si O Si O O O O Si O Si O Si O Si O O O O Si O Si Si Si O Si O O O Si O Si Si O Si Si O O Si O O Si O Si O O O O O O O Si Si O O O O Si O O O O O O Si O O Si O O O O Hf O Hf Hf Hf Hf O O O O O O O Hf O O O O O O Hf O Hf Hf O O O O O O Hf O O O O Hf O Hf O O O Hf O Hf O O O O Hf O O O O O Hf Hf Hf O O Hf Hf O O Hf O Hf Hf Hf Th O O Mo O O O O O O Th O Mo O O Th Th O O Th O O O O O Th", "tags": "11101000101010011001111111101001000111111101001000110011101000000100001011211122222121222121112122121111212211212121222222112212221211111211211211111111111111111111111111", "positions_angstrom": [[3.405, 1.891, 9.924], [1.732, 8.219, 9.936], [5.952, 5.864, 11.368], [7.817, 4.798, 7.978], [1.712, 8.709, 12.382], [1.522, 1.25, 6.227], [5.402, 3.393, 7.721], [4.64, 0.647, 6.358], [6.383, 10.335, 13.129], [2.52, 8.545, 5.407], [4.138, 4.7, 9.769], [1.077, 5.396, 6.707], [4.393, 0.654, 9.461], [9.558, 6.74, 7.939], [8.636, 4.002, 6.821], [9.48, 0.958, 9.256], [3.15, 7.882, 12.382], [3.071, 0.876, 6.113], [10.462, 2.067, 8.58], [4.197, 9.115, 12.521], [6.521, 7.099, 17.258], [7.593, 6.878, 9.598], [2.981, 4.545, 14.964], [1.041, 9.185, 11.011], [1.185, 0.41, 10.741], [8.418, 6.287, 13.661], [5.592, 9.711, 11.888], [1.106, 8.886, 6.124], [9.564, 6.858, 14.614], [4.436, 5.568, 5.726], [0.708, 10.421, 5.664], [0.807, 2.777, 9.787], [4.964, 9.688, 5.724], [10.241, 6.297, 6.519], [1.336, 2.779, 5.621], [6.311, 0.159, 14.74], [4.386, 5.53, 11.146], [9.413, 1.623, 11.805], [2.683, 5.215, 13.538], [9.863, 0.537, 10.783], [6.349, 8.499, 11.165], [9.413, 5.008, 10.087], [2.011, 4.146, 6.254], [9.916, 9.41, 11.019], [1.316, 8.785, 7.751], [4.153, 4.334, 8.205], [1.764, 2.66, 12.075], [5.995, 3.208, 6.196], [0.04, 7.7, 5.741], [4.352, 5.691, 7.346], [2.982, 6.866, 13.618], [7.368, 9.702, 15.561], [7.597, 3.036, 6.09], [9.241, 5.176, 5.852], [3.325, 9.961, 9.474], [1.974, 1.983, 10.69], [7.053, 7.049, 11.102], [9.753, 3.099, 7.562], [8.228, 7.016, 12.209], [5.626, 4.54, 5.331], [3.855, 8.33, 7.646], [4.02, 8.399, 6.016], [4.667, 7.1, 5.28], [5.421, 1.825, 5.592], [1.115, 1.322, 7.772], [5.39, 0.342, 10.698], [2.792, 3.655, 7.607], [5.012, 0.698, 7.942], [2.661, 8.774, 8.668], [3.067, 4.83, 5.212], [3.761, 4.717, 12.39], [8.626, 5.834, 8.907], [7.584, 0.302, 18.997], [5.904, 0.371, 21.11], [2.302, 2.048, 24.787], [4.324, 5.618, 18.984], [4.222, 9.459, 20.645], [4.404, 8.205, 18.941], [7.552, 8.446, 24.36], [2.3, 5.859, 23.265], [0.551, 8.447, 24.363], [0.552, 3.195, 24.362], [7.552, 6.973, 22.972], [2.241, 5.276, 20.968], [0.551, 9.697, 22.778], [9.186, 0.44, 21.126], [0.552, 1.724, 22.972], [5.802, 7.301, 24.786], [0.552, 4.447, 22.78], [5.966, 6.967, 19.418], [9.299, 9.74, 24.734], [0.704, 7.516, 19.492], [3.29, 3.041, 19.381], [9.339, 8.362, 20.918], [9.3, 2.048, 24.786], [0.263, 10.279, 16.048], [4.052, 8.446, 24.363], [7.55, 1.723, 22.972], [5.87, 1.592, 19.336], [5.801, 5.859, 23.264], [9.588, 7.46, 17.399], [4.164, 0.404, 19.203], [5.793, 5.638, 21.122], [6.909, 6.586, 14.355], [2.301, 7.299, 24.788], [7.682, 8.239, 19.065], [5.8, 0.61, 23.262], [9.301, 7.299, 24.788], [9.356, 1.533, 17.3], [9.695, 2.278, 14.644], [4.049, 4.445, 22.781], [0.71, 9.194, 20.711], [7.551, 9.696, 22.776], [2.616, 7.158, 18.809], [4.049, 9.696, 22.779], [7.532, 5.606, 19.209], [2.299, 9.741, 24.736], [2.3, 0.61, 23.263], [0.552, 6.974, 22.973], [9.301, 0.611, 23.261], [5.801, 2.05, 24.787], [5.8, 4.491, 24.738], [7.66, 2.819, 19.007], [2.227, 8.465, 17.374], [7.551, 3.195, 24.363], [4.051, 1.723, 22.973], [0.93, 3.316, 16.513], [4.051, 6.972, 22.976], [7.549, 4.446, 22.779], [2.298, 4.49, 24.739], [9.262, 6.867, 19.404], [9.301, 5.86, 23.264], [7.635, 9.528, 20.691], [5.473, 4.756, 16.187], [9.296, 5.641, 21.152], [2.223, 1.264, 19.256], [7.525, 4.218, 20.641], [9.301, 4.489, 24.736], [2.3, 0.308, 21.092], [0.374, 4.37, 20.55], [5.802, 9.741, 24.736], [4.094, 4.434, 20.617], [9.376, 1.642, 19.488], [4.051, 3.195, 24.364], [7.437, 3.012, 16.561], [3.61, 6.976, 11.103], [0.721, 2.598, 19.566], [5.812, 6.485, 15.81], [1.788, 1.307, 14.734], [5.374, 2.449, 17.58], [5.729, 3.114, 20.656], [2.153, 5.624, 17.51], [5.935, 8.317, 20.952], [4.808, 10.398, 15.309], [3.364, 3.772, 17.014], [0.414, 10.497, 19.158], [0.393, 1.72, 15.745], [8.623, 4.716, 13.34], [1.123, 5.073, 13.151], [0.035, 5.67, 16.332], [8.856, 9.544, 17.097], [4.398, 7.436, 15.668], [2.428, 1.233, 17.254], [2.79, 9.89, 15.916], [10.279, 5.132, 18.799], [9.231, 3.128, 20.921], [8.595, 4.765, 16.336], [2.583, 8.279, 20.719], [6.768, 1.68, 14.979], [10.144, 3.867, 11.975]]}, "structure_after_r2SCAN": {"cell_angstrom": [10.5, 10.5, 30.0], "elements": "O O O O O Si O Si O O O O Si O Si O Si O Si O O O O Si O Si Si Si O Si O O O Si O Si Si O Si Si O O Si O O Si O Si O O O O O O O Si Si O O O O Si O O O O O O Si O O Si O O O O Hf O Hf Hf Hf Hf O O O O O O O Hf O O O O O O Hf O Hf Hf O O O O O O Hf O O O O Hf O Hf O O O Hf O Hf O O O O Hf O O O O O Hf Hf Hf O O Hf Hf O O Hf O Hf Hf Hf Th O O Mo O O O O O O Th O Mo O O Th Th O O Th O O O O O Th", "tags": "11101000101010011001111111101001000111111101001000110011101000000100001011211122222121222121112122121111212211212121222222112212221211111211211211111111111111111111111111", "positions_angstrom": [[3.415, 1.94, 9.873], [1.721, 8.25, 9.946], [6.055, 6.004, 11.377], [7.817, 4.798, 7.978], [1.923, 8.897, 12.357], [1.522, 1.25, 6.227], [5.402, 3.393, 7.721], [4.64, 0.647, 6.358], [6.624, 10.559, 12.992], [2.52, 8.545, 5.407], [4.22, 4.792, 9.74], [1.077, 5.396, 6.707], [4.389, 0.684, 9.45], [9.558, 6.74, 7.939], [8.636, 4.002, 6.821], [9.501, 0.974, 9.298], [3.332, 8.028, 12.354], [3.071, 0.876, 6.113], [10.462, 2.067, 8.58], [4.407, 9.226, 12.564], [6.802, 7.541, 17.086], [7.582, 6.923, 9.503], [3.267, 4.691, 14.842], [1.126, 9.273, 11.029], [1.227, 0.502, 10.737], [8.679, 6.615, 13.528], [5.756, 9.852, 11.856], [1.106, 8.886, 6.124], [9.886, 7.22, 14.367], [4.436, 5.568, 5.726], [0.708, 10.421, 5.664], [0.814, 2.828, 9.742], [4.964, 9.688, 5.724], [10.241, 6.297, 6.519], [1.336, 2.779, 5.621], [6.63, 0.56, 14.567], [4.499, 5.674, 11.08], [9.464, 1.703, 11.834], [2.819, 5.334, 13.458], [9.908, 0.599, 10.835], [6.489, 8.64, 11.107], [9.395, 5.033, 10.097], [2.011, 4.146, 6.254], [10.004, 9.486, 11.117], [1.316, 8.785, 7.751], [4.153, 4.334, 8.205], [1.808, 2.795, 12.012], [5.995, 3.208, 6.196], [0.04, 7.7, 5.741], [4.352, 5.691, 7.346], [3.12, 6.978, 13.547], [7.694, 10.163, 15.429], [7.597, 3.036, 6.09], [9.241, 5.176, 5.852], [3.327, 9.978, 9.468], [1.993, 2.078, 10.646], [7.16, 7.176, 11.029], [9.753, 3.099, 7.562], [8.44, 7.175, 12.009], [5.626, 4.54, 5.331], [3.855, 8.33, 7.646], [4.02, 8.399, 6.016], [4.667, 7.1, 5.28], [5.421, 1.825, 5.592], [1.115, 1.322, 7.772], [5.418, 0.429, 10.658], [2.792, 3.655, 7.607], [5.012, 0.698, 7.942], [2.661, 8.774, 8.668], [3.067, 4.83, 5.212], [3.82, 4.836, 12.267], [8.626, 5.834, 8.907], [7.991, 0.72, 18.797], [6.328, 0.796, 20.911], [2.725, 2.457, 24.589], [4.732, 5.996, 18.777], [4.629, 9.868, 20.45], [4.802, 8.601, 18.783], [7.975, 8.854, 24.162], [2.723, 6.268, 23.067], [0.974, 8.855, 24.165], [0.975, 3.604, 24.164], [7.975, 7.381, 22.774], [2.659, 5.688, 20.775], [0.974, 10.106, 22.58], [9.606, 0.855, 20.922], [0.975, 2.133, 22.774], [6.225, 7.709, 24.588], [0.975, 4.856, 22.582], [6.369, 7.382, 19.234], [9.722, 10.148, 24.536], [1.11, 7.933, 19.316], [3.698, 3.425, 19.231], [9.738, 8.774, 20.72], [9.723, 2.457, 24.588], [0.615, 10.704, 15.829], [4.475, 8.854, 24.165], [7.973, 2.132, 22.774], [6.287, 2.009, 19.144], [6.224, 6.268, 23.066], [10.008, 7.871, 17.202], [4.575, 0.825, 19.017], [6.203, 6.054, 20.927], [7.218, 7.097, 14.204], [2.724, 7.708, 24.59], [8.086, 8.652, 18.863], [6.223, 1.019, 23.064], [9.724, 7.707, 24.59], [9.708, 1.948, 17.064], [10.039, 2.758, 14.441], [4.472, 4.854, 22.583], [1.106, 9.611, 20.518], [7.974, 10.105, 22.578], [3.005, 7.583, 18.605], [4.472, 10.104, 22.581], [7.943, 6.033, 19.025], [2.722, 10.149, 24.538], [2.723, 1.019, 23.065], [0.974, 7.382, 22.775], [9.724, 1.019, 23.063], [6.224, 2.458, 24.589], [6.223, 4.9, 24.54], [8.07, 3.24, 18.802], [2.631, 8.936, 17.229], [7.974, 3.604, 24.165], [4.474, 2.132, 22.775], [1.241, 3.723, 16.388], [4.474, 7.38, 22.778], [7.972, 4.855, 22.581], [2.721, 4.899, 24.541], [9.672, 7.281, 19.205], [9.724, 6.268, 23.066], [8.041, 9.942, 20.493], [5.797, 5.197, 15.934], [9.72, 6.051, 20.952], [2.616, 1.649, 19.066], [7.943, 4.632, 20.433], [9.724, 4.897, 24.538], [2.703, 0.722, 20.901], [0.793, 4.784, 20.351], [6.225, 10.15, 24.538], [4.512, 4.849, 20.432], [9.779, 2.069, 19.294], [4.474, 3.603, 24.166], [7.806, 3.419, 16.284], [3.757, 7.149, 11.036], [1.138, 3.009, 19.371], [6.101, 6.944, 15.627], [2.113, 1.769, 14.568], [5.802, 2.879, 17.372], [6.147, 3.533, 20.453], [2.545, 6.073, 17.279], [6.352, 8.736, 20.767], [5.132, 10.859, 15.156], [3.768, 4.168, 16.911], [0.807, 10.91, 18.951], [0.724, 2.172, 15.578], [8.74, 5.006, 13.359], [1.234, 5.187, 13.204], [0.41, 6.052, 16.137], [9.251, 9.945, 16.919], [4.684, 7.883, 15.417], [2.817, 1.67, 17.071], [3.099, 10.339, 15.701], [10.705, 5.547, 18.613], [9.645, 3.54, 20.718], [8.953, 5.192, 16.236], [2.984, 8.711, 20.532], [7.102, 2.094, 14.676], [10.192, 3.942, 12.055]]}, "run_times": ["melt and quench of 2 cells with the learned potential PET-MAD, 64 runs (170 atoms): 2,316 to 6,025 s each on 4 vCPUs (AMD EPYC, Intel Xeon).", "r²SCAN relaxation, 127 runs (170 atoms): 137 to 1,621 s each on 16 vCPUs (AMD EPYC, Intel Xeon).", "HSE06 single point, 4 runs (170 atoms): 528 to 2,302 s each on 16 vCPUs (AMD EPYC, Intel Xeon)."]}